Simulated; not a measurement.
{"formula": "BaSn2S5", "space_group": "Pccn", "property": "the band gap in LAK, TASK, mTASK or HLE17, semilocal stand-ins for a hybrid", "method": {"name": "a meta-GGA made for gaps, starting from the crystal as relaxed in r²SCAN+rVV10", "program": "VASP 6.6.1", "settings": {"functional": "mTASK"}, "run_in": "mTASK", "in_general": "Each meta-GGA is self-consistent on the ground state's structure and magnetic order, without spin–orbit coupling. Against measured gaps, our mean signed errors for s–p semiconductors and for insulators over 4.5 eV were: TASK +0.1 and −0.5 eV, mTASK +0.4 and +0.5, LAK −0.2 and −2.4, HLE17 −0.3 and −1.7, and r²SCAN −0.6 and −2.5. All were low for oxides with empty d shells, and TASK averaged −0.7 in oxides and fluorides. VASP gives the levels, and our own scripts find the band edges. Any check in GPAW calls Libxc through a wrapper of our own for LAK and HLE17, and makes some of its PAW files afresh."}, "structure": {"cell": {"a": 6.673, "b": 10.693, "c": 11.352}, "sites": [["Ba", "4c", 0.25, 0.25, 0.1979], ["Sn", "8e", 0.2463, 0.5597, 0.4716], ["S", "4d", 0.25, 0.75, 0.3438], ["S", "8e", 0.0499, 0.5287, 0.6505], ["S", "8e", 0.0708, 0.1357, 0.4364]], "relaxed_in": "r²SCAN+rVV10", "starting_structure": "a measured one from the Crystallography Open Database"}, "values": {"band_gap_in_mTASK_in_eV": 2.79, "excess_of_the_least_direct_gap_over_the_band_gap_in_mTASK_in_eV": 0.01}, "notes_on_the_results": {"notes": ["Band gap in mTASK, by VASP, on the structure that r²SCAN+rVV10 gave: 2.79 eV, indirect, from a point near k = (0, 0, 0.33) to Γ. At their nearest, the two edges' k-points lie 0.18 Å⁻¹ apart. The least direct gap is 2.80 eV, at a point near k = (0, 0, 0.33). Here k is in the reciprocal axes of the conventional cell.", "Band gap in r²SCAN+rVV10 itself, by our DFT code in the ground state: 1.97 eV, indirect, from a point near k = (0, 0, 0.39) to Γ."]}, "run_times": {"this_calculation": ["VASP, mTASK ground state and band-edge search (32 atoms, 12 k-points): 45 min on 16 vCPUs (AMD EPYC)."]}}